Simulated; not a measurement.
{"formula": "NbSi2", "space_group": "P6_222", "property": "barrier to an atom's migration", "of": {"atom": "Si", "mechanism": "vacancy", "path": "the easiest that leads in all three directions"}, "method": {"name": "r²SCAN in a supercell, on paths from nudged elastic bands in the learned potential PET-MAD", "program": "The DFT code, with UPET 0.3.1 and ASE 3.30 for the paths", "known_error": "For vacancies in eight pure metals in our tests, plain r²SCAN missed measured barriers by 0.12 eV on average."}, "notes": ["The barrier is the least energy, above the lowest form of one isolated vacancy, at which the hops that were found join into one network in three directions. The energy to make the vacancy, its binding to other defects, and zero-point motion are left out.", "The supercell has 72 atoms and repeats every 9.6 Å, with the crystal's lattice held. The vacancy is neutral, since the crystal is a metal.", "The potential's own values and the size corrections come from structures that the learned potential PET-MAD relaxed and DFT didn't. The potential was trained on r²SCAN.", "Each energy has its own size correction, for the strain between the defect and its periodic copies, which the potential finds in a cell of 216 atoms.", "Fixed settings of the search for hops, unless a run says otherwise: BFGS relaxes the defect's forms to 0.015 eV/Å or for 150 steps, whichever comes first. A band starts with 5 to 9 images between its ends, and has springs of 1 eV/Å² and the improved tangent. FIRE moves it to 0.3 eV/Å or for 25 steps, and then, with its top image climbing and looser limits for the others, to 0.04 eV/Å or for 80 steps. A band that passes a resting place is split there. A top image that hasn't settled is then moved on its own, by BFGS. A hop is given up if its ends relax to other places, if over 0.12 eV/Å is left on its top image, or if an atom jumps over 2.2 Å between images. In a larger cell BFGS relaxes each form and saddle to 0.01 eV/Å or for 110 steps, with a saddle kept from moving along its band. Any band still running 120 minutes into the search is stopped, and so is any relaxation at 180 minutes.", "Fixed settings of DFT's correction of a hop: it takes up to 10 quasi-Newton steps, which start from the potential's force constants and move no atom over 0.2 Å. They end once the next is predicted to change the energy by under 0.02 eV, or 0.06 after the last that is allowed, and that change is added. A saddle whose first forces reach 0.15 eV/Å (rms) is also tested by a step off it, if any step is left."], "caution": "Some of these results are doubtful; see the notes after them.", "structure": {"cell": {"a": 4.796, "c": 6.579}, "sites": [["Nb", "3c", 0.5, 0, 0], ["Si", "6i", 0.1584, 0.3168, 0]], "relaxed_in": "r²SCAN", "starting_structure": "a measured one from the Crystallography Open Database"}, "values": {"barrier_in_all_three_directions_eV": 0.88, "hops_calculated_in_DFT": [{"between": "two Si sites", "length_Å": 2.56, "direction": "along ⟨1 −1 2⟩", "saddle_above_the_lowest_form_eV": 0.88}], "neighbours_of_the_moving_atom": {"at_the_limiting_saddle": "2 Nb at 2.45 Å and 4 Si at 2.66 to 2.69 Å", "nearest_other_atom_there": "Nb at 3.32 Å", "nearest_Nb_there_had_they_not_moved": "2.35 Å", "nearest_Nb_when_it_is_on_its_lattice_site": "5 at 2.61 to 2.84 Å"}, "size_correction_in_the_barrier_eV": 0.0, "by_the_learned_potential_alone": {"barrier_in_all_three_directions_eV": 0.75, "energies_along_the_limiting_hop_without_size_correction_eV": [0.0, 0.29, 0.67, 0.75, 0.68, 0.31, 0.0], "limiting_hop_bows_by_Å": 0.2}}, "ground_state": {"method": "r²SCAN", "program": "dft", "energy_above_hull_meV_per_atom": 0, "magnetic_order": "none"}, "notes_on_the_results": {"notes": ["The path also needs 1 other kind of hop, with a lower saddle, which this calculation left to the potential. Only hops between Si's own sites were tried, though in an alloy a path through another element's may be lower.", "On the potential's vacancy and saddle, r²SCAN found forces of 0.12 eV/Å (rms). Relaxing them in r²SCAN moved atoms by up to 0.04 Å. That took 1 step for the vacancy and 1 step for the saddle.", "The easiest path, which crosses the crystal along a, or along a like direction in a separate row, takes 0.46 eV, by a calculation that rests partly on structures which only the potential relaxed.", "In the supercell the potential has 0.32 eV for the saddle that limits its own easiest path, and on the same structures, with no atom moved, a second potential, PET-OMat, has 0.48 eV.", "The search follows a limited number of forms and hops, and can miss a lower path. Of 5 candidate hops, 3 were followed to a saddle."]}, "run_times": {"this_property": ["The learned potential PET-MAD, relaxations and nudged elastic bands for a vacancy's hops (71 atoms, at least 3 paths, minima and saddles relaxed again with 215 atoms): 85 s on 16 vCPUs (Intel Xeon).", "The learned potential PET-MAD, finite-difference Hessian to precondition DFT's steps, 2 runs (71 atoms): 63 to 77 s each on 4 vCPUs (AMD EPYC).", "r²SCAN single point, 4 runs (71 atoms, 100 k-points): 1.7 to 2.3 min each on 16 vCPUs (AMD EPYC), summing to 8.0 min.", "Together these used 2.7 vCPU-hours."]}}